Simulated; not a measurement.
{"formula": "KZrF5·H2O", "space_group": "P2_1/c", "property": "effective masses", "method": {"name": "r²SCAN without spin–orbit coupling or phonons, as the bare bands' conductivity masses, averaged over each edge's carriers at 300 K", "program": "The DFT code and BoltzTraP2 26.3.1"}, "notes": ["A carrier's mass is the harmonic mean over directions.", "The distance to the next band is the least at one k-point, among the states within 0.1 eV of the edge.", "A density-of-states mass gives the effective density of states at 300 K, and can lie under the conductivity mass where a band isn't parabolic.", "Values are capped at 50 mₑ. A heavier mass is only rough, and the interpolation's noise can make it far too light.", "Coordinates of k are in the reciprocal axes of the conventional cell.", "The remaining notes are on the crystal's structure and ground state.", "The gap of a halide in r²SCAN is typically 25 to 35% too narrow, by our tests."], "caution": "Some of these results are doubtful; see the notes after them.", "values": {"electron_mass_mₑ": 23, "electron_masses_by_direction_mₑ": {"along a": 8.5, "normal to the ab plane": "over 50", "along b": "over 50"}, "electron_density_of_states_mass_mₑ": 23, "effective_density_of_conduction_states_at_300_K_per_cm3": 2.8e+21, "conduction_bottom_at": "Γ", "distance_to_the_next_conduction_band_eV": 0.0, "hole_mass_mₑ": 34, "hole_masses_by_direction_mₑ": {"along b": 17, "at 9° from the normal to the bc plane": 45, "at 9° from c": "over 50"}, "hole_density_of_states_mass_mₑ": 16, "effective_density_of_valence_states_at_300_K_per_cm3": 1.7e+21, "valence_top_at": "zone-boundary point k = (0.5, 0, 0)", "distance_to_the_next_valence_band_eV": 0.0}, "structure": {"cell": {"a": 7.614, "b": 12.061, "c": 11.029, "beta": 99.04}, "sites": [["K", "4e", 0.2031, 0.0389, 0.1453], ["K", "4e", 0.2953, 0.0237, 0.6199], ["Zr", "4e", 0.023, 0.2344, 0.3768], ["Zr", "4e", 0.4697, 0.243, 0.3906], ["O", "4e", 0.1278, 0.6558, 0.7765], ["O", "4e", 0.3806, 0.6419, 0.4617], ["H", "4e", 0.0828, 0.6504, 0.8553], ["H", "4e", 0.2566, 0.6602, 0.7941], ["H", "4e", 0.2516, 0.6444, 0.454], ["H", "4e", 0.4133, 0.6449, 0.3793], ["F", "4e", 0.011, 0.1366, 0.5242], ["F", "4e", 0.0372, 0.6302, 0.5266], ["F", "4e", 0.0633, 0.6164, 0.2461], ["F", "4e", 0.21, 0.2027, 0.7715], ["F", "4e", 0.249, 0.1232, 0.3829], ["F", "4e", 0.253, 0.7209, 0.1142], ["F", "4e", 0.2806, 0.2025, 0.9961], ["F", "4e", 0.4477, 0.6306, 0.9782], ["F", "4e", 0.4685, 0.6241, 0.7064], ["F", "4e", 0.4888, 0.1423, 0.2457]], "relaxed_in": "r²SCAN", "starting_structure": "a measured one from the Crystallography Open Database"}, "ground_state": {"method": "r²SCAN", "program": "dft", "energy_above_hull_meV_per_atom": 1, "magnetic_order": "none"}, "notes_on_the_results": {"notes": ["Electrons, whose edge lies at Γ: 8.49 mₑ along a, 83 normal to the ab plane and 1600 along b, with a harmonic mean of 23.0. Their density-of-states mass, with all bands and valleys, is 23.1 mₑ. Two bands meet at the edge, to within 5 meV.", "Holes, whose edge lies at the zone-boundary point k = (0.5, 0, 0): 16.7 mₑ along b, 44.9 at 9° from the normal to the bc plane and 160 at 9° from c, with a harmonic mean of 33.9. Their density-of-states mass, with all bands and valleys, is 16.4 mₑ. At the edge's own wavevector, the next band lies 0.02 eV lower. Among the states within 0.1 eV of the edge, that vertical distance falls to zero.", "HSE06 puts the conduction bottom at zone-boundary point k = (0, 0.5, 0), so the electrons' masses may differ from these."], "on_the_method": {"known_error": "We have no test on bands as narrow as its electrons' and holes', whose masses depend strongly on the functional, and whose real carriers often hop as small polarons."}}, "run_times": {"this_property": ["r²SCAN single point with band energies, 7 runs (80 atoms, 12 k-points): from 8 s (bands at 1 k-point) to 5.0 min (bands at 160 k-points) on 16 vCPUs, summing to 19 min.", "BoltzTraP2, band interpolation and Boltzmann transport (80 atoms, 26 bands, 128 irreducible k-points): 4 s on 4 vCPUs (Intel Xeon).", "Together these used 5.0 vCPU-hours."]}}